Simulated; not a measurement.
{"formula": "YFe2Co", "space_group": "R-3m", "property": "Bader charges", "method": {"name": "r²SCAN, with Bader's analysis of the density", "program": "our DFT code", "known_error": "In our tests on over 100 crystals, our DFT code's and VASP's mean charges of an element differed by 0.01 e in the median, and by about 0.3 e at most, in perchlorates, where our DFT code's match a calculation with all the electrons."}, "notes": ["Sites are numbered by element in the order of the structure's list, and are given only where an element's atoms differ by 0.05 e or more.", "A Bader charge is not an oxidation state: in a salt it's usually smaller, and in an alloy it also counts how the atoms share the space.", "Our own script averages the atoms' charges, and gives any maximum of the density on a bond between two like atoms of a non-metal or metalloid to those atoms.", "Electrons between the atoms, as in an electride, count as an atom's unless the density has a maximum there.", "The remaining notes are on the crystal's structure and ground state.", "r²SCAN puts the magnetic metals Cr, Fe and Co too low in energy beside many of their compounds, so one that has been made can seem unstable, most of all where that element is among its competing phases.", "r²SCAN can give a metal moments that are too large, or that the real one lacks, and can choose the wrong order."], "structure": {"cell": {"a": 5.156, "c": 24.219}, "sites": [["Y", "3a", 0, 0, 0], ["Y", "6c", 0, 0, 0.1421], ["Fe", "18h", 0.1657, 0.8343, 0.4141], ["Co", "3b", 0, 0, 0.5], ["Co", "6c", 0, 0, 0.3321]], "relaxed_in": "r²SCAN", "starting_structure": "a calculated one from the Open Quantum Materials Database"}, "values": {"mean_charges_e": {"Y": 1.51, "Fe": -0.41, "Co": -0.7}, "charges_of_unlike_sites_e": {"Y1": 1.65, "Y2": 1.44, "Co1": -0.94, "Co2": -0.58}, "mean_basin_volumes_Å3": {"Y": 15.0, "Fe": 15.6, "Co": 15.7}}, "ground_state": {"method": "r²SCAN", "program": "our DFT code", "energy_above_hull_meV_per_atom": 56, "magnetic_order": "ferromagnetic"}, "run_times": {"this_property": ["Our DFT code, r²SCAN single point with Bader charges (12 atoms, 500 k-points, spin-polarised): 56 s on 16 vCPUs (Intel Xeon)."]}}